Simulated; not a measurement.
{"formula": "CaPdAgAu", "space_group": "I-4m2", "property": "orbital make-up of the electronic states", "method": {"name": "r²SCAN, with Löwdin's projections of the states", "program": "our DFT code", "known_error": "In our tests on 61 crystals, our DFT code and VASP agreed within 0.05 eV on a centre and 1 point on a share nine times in ten, but another choice of orbitals often changes a share by 10 to 60% of itself, and typically moves a centre by 0.1 eV, or by 0.3 for an early metal's d and 0.7 for a metal's p."}, "notes": ["Our DFT code projects the states on free atoms' orbitals, made orthogonal by Löwdin's method, and our own script averages over energy, so counts and shares are approximate.", "A shell's centre is the mean energy of the middle 80% of its filled states, over all its element's atoms, and its marks are the means around their 10% and 90% points. Its count includes its share of the bonds, so a formally empty shell has one too.", "Energies are from the Fermi level, and states are counted down to −12 eV. A shell may have gaps between its marks, so its centre is a mean and needn't be a level. Weight in a distant band can pull a mark far out, and the centre too.", "Densities of states are of both spins, and are converged to about 5%, except beside narrow peaks and in dips. Those at the Fermi level are averaged over about 0.1 eV, so beside a steep edge they take in its tail.", "The empty d shell of Ca is projected on for the shares, and not for the counts.", "The d shell of Ca is wide enough to take in part of the neighbours' states, so its weight at the Fermi level can be too high.", "These states are calculated without spin–orbit coupling, which would split Au 5d."], "caution": "Some of these results are doubtful; see the notes after them.", "structure": {"cell": {"a": 4.235, "c": 8.348}, "sites": [["Ca", "2a", 0, 0, 0], ["Pd", "2c", 0, 0.5, 0.25], ["Ag", "2b", 0, 0, 0.5], ["Au", "2d", 0, 0.5, 0.75]], "relaxed_in": "r²SCAN", "starting_structure": "a calculated one from the Alexandria database"}, "values": {"filled_shells": {"Pd 4d": {"electrons_per_atom": 9.6, "centre_eV": -2.5, "lower_mark_eV": -4.3, "upper_mark_eV": -1.7}, "Ag 4d": {"electrons_per_atom": 9.9, "centre_eV": -5.01, "lower_mark_eV": -5.8, "upper_mark_eV": -3.5}, "Au 5d": {"electrons_per_atom": 9.8, "centre_eV": -4.63, "lower_mark_eV": -5.6, "upper_mark_eV": -3.2}}, "states_at_the_fermi_level_per_eV_per_atom": 0.25, "mean_states_per_eV_per_atom_in_ranges_from_the_fermi_level": {"−1.5 to 0 eV": 0.32, "−0.3 to 0 eV": 0.25, "0 to 0.3 eV": 0.26, "0 to 1.5 eV": 0.37}, "shares_at_the_fermi_level_percent": {"Ca 3d": 25, "Pd 4d": 11, "Au 5d": 3, "Ag 4d": 2, "the rest": 58}, "states_at_the_fermi_level_per_eV_per_atom_of_its_element": {"Ca 3d": 0.26, "Pd 4d": 0.11, "Ag 4d": 0.022, "Au 5d": 0.032}}, "ground_state": {"method": "r²SCAN", "program": "our DFT code", "energy_above_hull_meV_per_atom": 74, "magnetic_order": "none"}, "notes_on_the_results": {"notes": ["Within 1.5 eV of the Fermi level the density of states, per eV and atom and averaged over about 0.1 eV, is highest (0.60) at the lower end of that range. Within 1.5 eV of the Fermi level it is lowest (0.25) at −0.35 eV.", "The rest of the states lies in shells that aren't named, such as most elements' outer s, or in no orbital, as between the atoms. At the Fermi level it is so large that the named shells are a poor description. Most metals' empty p shells aren't projected on, so their neighbours' counts and shares take in part of that weight."]}, "run_times": {"this_property": ["Our DFT code, r²SCAN single point with density of states, 2 runs (4 atoms, 10×10×10 k-mesh, 17×17×17 k-mesh for the density of states): 51 to 52 s each on 4 vCPUs (AMD EPYC).", "Of these, the runs added for the analysis of the shells (methods run: r²SCAN) used 3.4 vCPU-minutes.", "Of these, the runs added for the analysis of the Fermi level (methods run: r²SCAN) used 3.5 vCPU-minutes.", "A calculation may also rest on runs that weren't added for it."]}}